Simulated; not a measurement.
{"formula": "MoGe2", "space_group": "Pnma", "property": "electric field gradients and quadrupole couplings", "method": {"name": "r²SCAN", "program": "dft", "known_error": "In our tests on 74 crystals, 83 quadrupole couplings of various elements lay typically 10% from the measured ones, and within 25% four times in five, though small ones can be far off."}, "notes": ["The gradients are for atoms at rest. Vzz is the tensor's principal value of largest size. A coupling is the size of eQVzz/h, for the isotope's tabulated quadrupole moment Q (Stone, IAEA, INDC(NDS)-0833, 2021). A site's number counts its element's sites in the structure's order."], "caution": "Some of these results are doubtful; see the notes after them.", "values": {"sites": {"Mo": {"Vzz_1e21_V_per_m2": -7.16, "asymmetry": 0.12, "isotope": "95Mo", "quadrupole_coupling_size_MHz": 3.81, "highest_NQR_line_MHz": 1.14}, "Ge1": {"Vzz_1e21_V_per_m2": 1.47, "asymmetry": 0.04, "Vzz_axis": "at 55° to its shortest bond (to Mo)", "isotope": "73Ge", "quadrupole_coupling_size_MHz": 6.96, "highest_NQR_line_MHz": 1.16}, "Ge2": {"Vzz_1e21_V_per_m2": -12.4, "asymmetry": 0.11, "Vzz_axis": "at 85° to its shortest bond (to Ge)", "isotope": "73Ge", "quadrupole_coupling_size_MHz": 58.8, "highest_NQR_line_MHz": 9.79}}}, "structure": {"cell": {"a": 6.349, "b": 3.462, "c": 8.575}, "sites": [["Mo", "4c", 0.2498, 0.25, 0.1711], ["Ge", "4c", 0.0633, 0.25, 0.8685], ["Ge", "4c", 0.1353, 0.25, 0.4597]], "relaxed_in": "r²SCAN", "starting_structure": "a measured one from the Crystallography Open Database"}, "ground_state": {"method": "r²SCAN", "program": "dft", "energy_above_hull_meV_per_atom": 0, "magnetic_order": "none"}, "notes_on_the_results": {"notes": ["By Löwdin's projections, Ge1's p orbital along the axis of Vzz holds 0.90 electrons, and the two across it 0.90 each on average; Ge2's p orbital along the axis of Vzz holds 1.05 electrons, and the two across it 0.82 each on average. These counts move charge from anions to cations, so they compare only between sites with like neighbours, and to about 0.03 electron. They can explain a change of tens of percent in a gradient, but no smaller one.", "At Mo, a coarser mesh of k-points may change the gradient by up to a quarter, or by 0.04 × 10²¹ V/m² where it is small."]}, "run_times": {"this_property": ["r²SCAN single point with electric field gradients, 2 runs (12 atoms): 7 s (490 k-points) and 8 s (1,040 k-points) on 16 vCPUs (AMD EPYC).", "r²SCAN single point (12 atoms, 490 k-points): 8 s on 16 vCPUs (AMD EPYC).", "Together these used 6.1 vCPU-minutes."]}}